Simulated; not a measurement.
{"formula": "CaThBr6", "space_group": "Pmma", "property": "one free layer's structure and bands, and the energy to peel it off the crystal", "method": {"name": "r²SCAN+rVV10, with HSE06 for the gap that is marked so", "program": "dft", "known_error": "In our tests its exfoliation energies lay within the wide scatter of measurements for three crystals and 35% under the one measurement for a fourth, the gaps of 11 monolayers were on average a fifth narrower than tunnelling spectra give on a substrate (which itself narrows them), and the ionisation energies of three dichalcogenides were within 0.15 eV of the usual values on a substrate, so that with the narrow gaps their affinities came out 0.4 to 0.6 eV too large, while wide-gap BN's ionisation energy was 1.5 eV too small. Those tests were all without HSE06."}, "notes": ["The layer's other figures leave out spin–orbit coupling.", "The shortest contact between the crystal's layers is Br–Br.", "The layer was relaxed with about 14 Å of vacuum between its images, keeping its symmetry, and wasn't tested for distortions or unstable vibrations. Its cell is converged to about 0.3% by its stress, with any steps made between relaxations in fixed cells.", "The space group and the ground state are the bulk crystal's, as are the sizes of the errors in the later notes, though their warnings about the method hold for the layer too.", "The remaining notes are on the crystal's structure and ground state.", "The gap of a halide in r²SCAN+rVV10 is typically 25 to 35% too narrow, by our tests."], "caution": "Some of these results are doubtful; see the notes after them.", "structure": {"free_layer": {"layer_group_in_its_standard_setting": "pmma", "cell": {"a": 4.204, "b": 9.089, "gamma": 90.0}, "columns": ["element", "x", "y", "height_Å"], "atoms": [["Ca", 0.0, 0.25, -2.846], ["Ca", 0.0, 0.75, 2.846], ["Th", 0.5, 0.75, -2.964], ["Th", 0.5, 0.25, 2.964], ["Br", 0.0, 0.75, -5.014], ["Br", 0.5, 0.0559, -4.246], ["Br", 0.5, 0.4441, -4.246], ["Br", 0.0, 0.5668, -1.664], ["Br", 0.0, 0.9332, -1.664], ["Br", 0.5, 0.25, -0.828], ["Br", 0.5, 0.75, 0.828], ["Br", 0.0, 0.0668, 1.664], ["Br", 0.0, 0.4332, 1.664], ["Br", 0.5, 0.5559, 4.246], ["Br", 0.5, 0.9441, 4.246], ["Br", 0.0, 0.25, 5.014]], "relaxed_in": "r²SCAN+rVV10"}, "bulk_crystal": {"cell": {"a": 9.08, "b": 4.211, "c": 12.13}, "sites": [["Ca", "2e", 0.25, 0, 0.2328], ["Th", "2f", 0.25, 0.5, 0.7564], ["Br", "2e", 0.25, 0, 0.587], ["Br", "2f", 0.25, 0.5, 0.0664], ["Br", "4i", 0.0668, 0, 0.8633], ["Br", "4j", 0.0565, 0.5, 0.3478]], "relaxed_in": "r²SCAN+rVV10", "starting_structure": "a calculated one from the Materials Project"}}, "values": {"exfoliation_energy_meV_per_Å2": 14.7, "exfoliation_energy_meV_per_atom": 35, "layer_band_gap_eV": 2.63, "layer_gap_is_direct": true, "layer_valence_top_at": "Γ", "layer_conduction_bottom_at": "Γ", "layer_band_gap_hse06_eV": 3.3, "layer_band_gap_with_spin_orbit_eV": 2.56, "layer_ionisation_energy_eV": 6.77, "layer_electron_affinity_eV": 4.14, "layer_magnetic_order": "none", "layer_thickness_between_outermost_nuclei_Å": 10.03, "layer_strain_when_freed_percent": {"least": -0.2, "greatest": 0.1}, "layer_spacing_in_the_crystal_Å": 12.13, "shortest_contact_between_layers_Å": 3.83}, "ground_state": {"method": "r²SCAN+rVV10", "program": "dft", "energy_above_hull_meV_per_atom": 42, "magnetic_order": "none"}, "notes_on_the_results": {"notes": ["Where the edges lie is less sure than the gap, since other valleys may come close.", "In HSE06, by the DFT code, at the same positions and without spin–orbit coupling, the layer's gap is 3.30 eV, direct or nearly so. The crystal's gap in HSE06 is 3.29 eV.", "In the DFT code's r²SCAN+rVV10, the layer's gap is 2.56 eV with spin–orbit coupling and 2.63 eV without."]}, "run_times": {"this_property": ["r²SCAN+rVV10 single point, 7 runs (16 atoms): from 17 s (54 k-points) to 20 s (18 k-points, cell with vacuum) on 4 vCPUs (AMD EPYC), summing to 2.2 min.", "r²SCAN+rVV10 single point, 2 runs (16 atoms, 54 k-points): 7 to 10 s each on 16 vCPUs (AMD EPYC).", "r²SCAN+rVV10 relaxation in a fixed cell, 4 runs (16 atoms, 18 k-points, cell with vacuum): from 13 s to 20 s (both of those: 5 steps) on 16 vCPUs (AMD EPYC), summing to 63 s.", "r²SCAN+rVV10 single point with band energies, 4 runs (16 atoms, cell with vacuum): from 11 s (18 k-points, bands at 8 k-points) to 21 s (12 k-points, bands at 39 k-points) on 16 vCPUs (AMD EPYC), summing to 66 s.", "HSE06 single point with band energies, 2 runs (16 atoms): 24 s (30 k-points, bands at 3 k-points) and 25 s (8 k-points, bands at 2 k-points, cell with vacuum) on 32 vCPUs (AMD EPYC).", "r²SCAN+rVV10+SOC single point with band energies (16 atoms, 15 k-points, bands at 12 k-points, cell with vacuum): 42 s on 16 vCPUs (AMD EPYC).", "Together these used 85 vCPU-minutes."]}}